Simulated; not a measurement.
{"formula": "RbLaSiS4", "space_group": "Pnma", "property": "vacancy", "of": {"defect": "La vacancy", "charge": 0}, "method": {"name": "r²SCAN+rVV10 supercell, relaxed in a fixed cell", "program": "dft", "known_error": "In 25 pure metals the vacancy's energy was 0.3 eV from the measured one on average and up to 1.1 eV off, and five vacancies other than O's in compounds with a gap were 0.2 to 1.1 eV too low; no alloy or metallic compound was checked, and of magnetic compounds only two oxides, whose O vacancies were 0.3 and 0.9 eV too high."}, "notes": ["Only the neutral defect was calculated, though in a crystal with a gap a charged one may cost less.", "The remaining notes are on the crystal's structure and ground state.", "The gap in r²SCAN+rVV10 is typically 20 to 30% too narrow, by our tests."], "structure": {"cell": {"a": 17.106, "b": 6.624, "c": 6.523}, "sites": [["Rb", "4c", 0.216, 0.25, 0.0245], ["La", "4c", 0.4753, 0.25, 0.2117], ["Si", "4c", 0.4081, 0.25, 0.7154], ["S", "4c", 0.0292, 0.25, 0.8644], ["S", "4c", 0.3345, 0.25, 0.4583], ["S", "8d", 0.1112, 0.0021, 0.4097]], "relaxed_in": "r²SCAN+rVV10", "starting_structure": "a calculated one from the Materials Project"}, "values": {"formation_energy_with_its_atom_put_in_its_element_eV": null, "element_as": null, "change_of_net_moment_muB": null}, "ground_state": {"method": "r²SCAN+rVV10", "program": "dft", "energy_above_hull_meV_per_atom": 0, "magnetic_order": "none"}, "notes_on_the_results": {"notes": ["Its energy isn't settled. Of the 94 atoms over 5.1 Å away, it moves 2 by more than the 0.5 Å that is allowed. The largest such move is S's 0.68 Å, so the supercell may be too small for it, or the crystal unstable. In a supercell of 112 atoms that repeats every 13.2 Å, the calculation gave 9.62 eV for the vacancy, against double hcp La (space group P6_3/mmc). The vacancy is set against the supercell relaxed without it, which lies 0.04 eV under the undistorted crystal. The cell's net moment changed by 1.00 μB. A lone vacancy's energy in this crystal may be very different, so nothing here counts as a value. A learned potential (PET-OMat) gave DFT its first guess. Eight further starting structures for DFT had a new bond between two of the vacancy's anions, or one anion moved into the empty site. One of the second kind gave the lowest form. Its lead over the other forms may include the crystal's own gain."]}, "run_times": {"this_property": ["The learned potential PET-OMat, relaxations of a supercell with a vacancy (111 atoms, 1 defect position): 61 s on 16 vCPUs (Intel Xeon).", "r²SCAN+rVV10 relaxation in a fixed cell, 21 runs (4 k-points): from 46 s (111 atoms, 8 steps) to 5.3 min (111 atoms, 24 steps) on 16 vCPUs (AMD EPYC), summing to 50 min.", "r²SCAN+rVV10 single point, 29 runs: from 46 s to 2.1 min (both of those: 111 atoms, 4 k-points, spin-polarised) on 16 vCPUs (AMD EPYC), summing to 37 min.", "r²SCAN+rVV10 single point, 2 runs (28 atoms): 11 s (16 k-points) and 15 s (24 k-points) on 4 vCPUs (AMD EPYC).", "Together these used 23 vCPU-hours.", "Its runs, timed or not, include those on the perfect crystal, but not any shared ones behind its element's energy."]}}